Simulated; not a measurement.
{"formula": "Mo3Cr5", "space_group": "Cmmm", "property": "optical response and colour of a metal", "method": {"name": "r²SCAN", "program": "dft", "known_error": "In our tests on 21 metals, its reflectance near 633 nm missed the measured one by 4 percentage points in the median, but by 19 to 28 in copper, TiN and AuAl₂, and in an earlier test by 38 in VN."}, "notes": ["The spectrum is that of independent particles, without local fields or spin–orbit coupling. The free electrons' damping isn't calculated, but taken as 0.1 eV. The transitions between bands are smeared by 0.1 eV, and their lifetimes, which would smooth peaks and dips, are left out.", "A reflectance is a flat surface's at normal incidence, and the colour is that of its mirror reflection in daylight. They and ε are means over polarisations. The film is free-standing and has that mean ε, and the sunlight is AM1.5G. The sphere is far smaller than the wavelength, and a value for a range is a mean over photon energy.", "These are the figures of the magnetic order that is given, and can change much with that order. The plasma energy and colour can be far off if the moments are false.", "The lowest plasmon is taken as the first energy at which ε₁ rises through zero with an ε₂ under 2, or under 5 if that zero is sharp. The strongest peak of energy loss can lie far higher. Over 8 eV ε₁ often grazes zero, so the plasmon can be many eV wide, and another zero could have counted. Its energy hasn't been tested against measurement.", "The remaining notes are on the crystal's structure and ground state.", "r²SCAN puts the magnetic metals Cr, Fe and Co too low in energy beside many of their compounds, so one that has been made can seem unstable, most of all where that element is among its competing phases.", "r²SCAN can give a metal moments that are too large, or that the real one lacks, and can choose the wrong order.", "r²SCAN's large moments on Cr made several metals' volumes over 5% too large in our tests."], "values": {"unscreened_plasma_energy_of_free_electrons_eV": 4.68, "least_unscreened_plasma_energy_over_polarisations_eV": 4.56, "polarisation_of_plasmon_and_onset": "none, as they are those of the mean ε", "lowest_plasmon_eV": 10.73, "interband_onset_eV": null, "reflectance_percent": {"450 nm": 60, "550 nm": 59, "633 nm": 58, "650 nm": 59}, "permittivity_at_633_nm": {"ε1": 14, "ε2": 35}, "interband_ε2": {"0.5 eV": 20, "0.75 eV": 12, "1 eV": 18, "1.25 eV": 36, "1.5 eV": 41, "2 eV": 35, "3 eV": 33, "5 eV": 14}, "colour_CIELAB": {"L*": 81, "a*": 0, "b*": -1, "C*": 1}, "sunlight_absorbed_by_an_opaque_piece_percent": 41, "daylight_through_a_10_nm_film_percent": 11, "width_of_hyperbolic_range_eV": 0.0, "absorption_of_a_small_sphere_in_water_um2_per_um3": {"400 to 700 nm": 6.8, "700 to 1350 nm": 2.5}, "mean_interband_ε2_from_800_to_2500_nm": 25}, "structure": {"cell": {"a": 6.013, "b": 8.513, "c": 4.253}, "sites": [["Mo", "2a", 0, 0, 0], ["Mo", "4j", 0, 0.2545, 0.5], ["Cr", "2b", 0.5, 0, 0], ["Cr", "4e", 0.25, 0.25, 0], ["Cr", "4h", 0.2496, 0, 0.5]], "relaxed_in": "r²SCAN", "starting_structure": "a calculated one from the Alexandria database"}, "ground_state": {"method": "r²SCAN", "program": "dft", "energy_above_hull_meV_per_atom": 152, "magnetic_order": "ferrimagnetic"}, "notes_on_the_results": {"notes": ["The free electrons' plasma energy is 4.68 eV (4.8 along a, 4.7 along b and 4.6 along c). The mean ε₁ first rises through zero at 0.74 eV, but with an ε₂ of 18 that is too damped to count as a plasmon. The lowest zero that is sharp, or has little loss, is the plasmon at 10.73 eV.", "Up to 8 eV, the mean ε₂ of the transitions between bands has a local peak of 44 at 1.4 eV. It is already over 1 at 0.3 eV, the lowest energy that is looked at, so no onset is given. A clear window, in which it stays under 1 just above the plasmon, is looked for only where the plasmon lies under 5 eV.", "Between 0.5 and 5 eV, a small sphere of it in water absorbs with its most prominent peak at 0.74 eV, where its cross-section for each volume is 4.4 μm² per μm³ and ε is −0.60 + 16i for the polarisation that absorbs most. By 5 eV that cross-section has risen further, to 27. The sphere's plasmon needs ε₁ near −3.5 and a small ε₂.", "From 3.10 eV to 3.18 eV, ε₁ is negative for one polarisation and positive for another. But to count as hyperbolic it has to be larger in size than ε₂ in both, and no such range is 0.05 eV wide. Within that stretch it comes nearest at 3.13 eV, where ε is −0.57 + 32i along a, 0.59 + 32i along b and −0.19 + 32i along c."]}, "run_times": {"this_property": ["r²SCAN single point with independent-particle optics (8 atoms, 768 k-points, 384-point k-mesh for the optics, 133 bands, k·p interpolation between the k-points, spin-polarised): 60 s on 16 vCPUs (AMD EPYC)."]}}